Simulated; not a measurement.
{"formula": "Pd2InSe3", "space_group": "P-3m1", "property": "orbital make-up of the electronic states", "method": {"name": "r²SCAN, with Löwdin's projections of the states", "program": "our DFT code", "known_error": "In our tests on 61 crystals, our DFT code and VASP agreed within 0.05 eV on a centre and 1 point on a share nine times in ten, but another choice of orbitals often changes a share by 10 to 60% of itself, and typically moves a centre by 0.1 eV, or by 0.3 for an early metal's d and 0.7 for a metal's p."}, "notes": ["Our DFT code projects the states on free atoms' orbitals, made orthogonal by Löwdin's method, and our own script averages over energy, so counts and shares are approximate.", "A shell's centre is the mean energy of the middle 80% of its filled states, over all its element's atoms, and its marks are the means around their 10% and 90% points. Its count includes its share of the bonds, so a formally empty shell has one too.", "Energies are from the Fermi level, and states are counted down to −12 eV, or −17 for In 5s, In 5p and Se 4p. A shell may have gaps between its marks, so its centre is a mean and needn't be a level. Weight in a distant band can pull a mark far out, and the centre too.", "Densities of states are of both spins, and are converged to about 5%, except beside narrow peaks and in dips. Those at the Fermi level are averaged over about 0.1 eV, so beside a steep edge they take in its tail.", "The rest of the states lies in shells that aren't named, such as most elements' outer s, or in no orbital, as between the atoms. Most metals' empty p shells aren't projected on, so their neighbours' counts and shares take in part of that weight.", "These states are calculated without spin–orbit coupling, which would split In 5p and Se 4p."], "values": {"filled_shells": {"Pd 4d": {"electrons_per_atom": 8.9, "centre_eV": -3.8, "lower_mark_eV": -5.6, "upper_mark_eV": -2.1}, "In 5s": {"electrons_per_atom": 1.5, "centre_eV": -4.82, "lower_mark_eV": -7.2, "upper_mark_eV": -0.8}, "In 5p": {"electrons_per_atom": 1.4, "centre_eV": null, "lower_mark_eV": null, "upper_mark_eV": -1.1}, "Se 4p": {"electrons_per_atom": 4.3, "centre_eV": -3.76, "lower_mark_eV": -6.2, "upper_mark_eV": -1.4}}, "states_at_the_fermi_level_per_eV_per_atom": 0.39, "mean_states_per_eV_per_atom_in_ranges_from_the_fermi_level": {"−1.5 to 0 eV": 0.29, "−0.3 to 0 eV": 0.23, "0 to 0.3 eV": 0.64, "0 to 1.5 eV": 0.53}, "shares_at_the_fermi_level_percent": {"Se 4p": 43, "Pd 4d": 32, "In 5p": 12, "In 5s": 5, "the rest": 9}, "states_at_the_fermi_level_per_eV_per_atom_of_its_element": {"Pd 4d": 0.37, "In 5s": 0.11, "In 5p": 0.28, "Se 4p": 0.34}}, "structure": {"cell": {"a": 7.504, "c": 5.211}, "sites": [["Pd", "1a", 0, 0, 0], ["Pd", "3e", 0.5, 0, 0], ["In", "2d", "1/3", "2/3", 0.3579], ["Se", "6i", 0.1723, 0.8277, 0.7534]], "relaxed_in": "r²SCAN", "starting_structure": "a calculated one, made by putting other elements into a structure from the Materials Project or the Crystallography Open Database and relaxing it with the learned potential PET-OMat"}, "ground_state": {"method": "r²SCAN", "program": "our DFT code", "energy_above_hull_meV_per_atom": 54, "magnetic_order": "none"}, "notes_on_the_results": {"notes": ["Part of In 5p lies far down, among the s bands, which pull its lower mark down to −14.1 eV, and can pull its centre too, which comes out at −4.96 eV, so neither is given as a value.", "Within 1.5 eV of the Fermi level the density of states, per eV and atom and averaged over about 0.1 eV, is highest (0.68) at −1.45 eV. Within 1.5 eV of the Fermi level it is lowest (0.12) at −0.75 eV."]}, "run_times": {"this_property": ["Our DFT code, r²SCAN single point with density of states (12 atoms, 252 k-points, 1,300-point k-mesh for the density of states): 33 s on 16 vCPUs (Intel Xeon)."]}}